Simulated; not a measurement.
{"formula": "NaCaAlF6", "space_group": "P2_1/c", "property": "Bader charges", "method": {"name": "r²SCAN, with Bader's analysis of the density", "program": "our DFT code", "known_error": "In our tests on over 100 crystals, our DFT code's and VASP's mean charges of an element differed by 0.01 e in the median, and by about 0.3 e at most, in perchlorates, where our DFT code's match a calculation with all the electrons."}, "notes": ["A Bader charge is not an oxidation state: in a salt it's usually smaller, and in an alloy it also counts how the atoms share the space.", "Our own script averages the atoms' charges, and gives any maximum of the density on a bond between two like atoms of a non-metal or metalloid to those atoms.", "The remaining notes are on the crystal's structure and ground state.", "A real form can lie above another if it is made at high pressure or temperature. DFT can also misrank two forms, as r²SCAN puts rutile above anatase, and hcp Co above bcc.", "The gap of a halide in r²SCAN is typically 25 to 35% too narrow, by our tests."], "values": {"mean_charges_e": {"Na": 0.91, "Ca": 1.72, "Al": 2.64, "F": -0.88}, "mean_basin_volumes_Å3": {"Na": 8.2, "Ca": 12.0, "Al": 3.0, "F": 15.1}}, "structure": {"cell": {"a": 8.672, "b": 5.186, "c": 20.264, "beta": 91.94}, "sites": [["Na", "4e", 0.0273, 0.2388, 0.3183], ["Na", "4e", 0.0445, 0.2056, 0.0629], ["Ca", "4e", 0.3616, 0.2407, 0.6892], ["Ca", "4e", 0.3656, 0.1874, 0.9364], ["Al", "4e", 0.2551, 0.6888, 0.073], ["Al", "4e", 0.2554, 0.7449, 0.3205], ["F", "4e", 0.0793, 0.7224, 0.5325], ["F", "4e", 0.0924, 0.6436, 0.7747], ["F", "4e", 0.1527, 0.5533, 0.3818], ["F", "4e", 0.1581, 0.008, 0.6332], ["F", "4e", 0.2317, 0.5332, 0.6263], ["F", "4e", 0.2405, 0.02, 0.3734], ["F", "4e", 0.2553, 0.0467, 0.7722], ["F", "4e", 0.2678, 0.0979, 0.5218], ["F", "4e", 0.3754, 0.6341, 0.5171], ["F", "4e", 0.3916, 0.5949, 0.7658], ["F", "4e", 0.43, 0.6266, 0.365], ["F", "4e", 0.4338, 0.6028, 0.1167]], "relaxed_in": "r²SCAN", "starting_structure": "a calculated one from the Materials Project"}, "ground_state": {"method": "r²SCAN", "program": "our DFT code", "energy_above_hull_meV_per_atom": 6, "magnetic_order": "none"}, "notes_on_the_results": {"notes": ["The remaining notes are on the crystal's structure and ground state.", "The crystal lies 6 meV per atom above another structure of this formula, a measured one (COD 1000417) in space group P321."]}, "run_times": {"this_property": ["Our DFT code, r²SCAN single point with Bader charges (72 atoms, 48 k-points): 61 s on 16 vCPUs (Intel Xeon)."]}}